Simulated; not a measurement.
{"formula": "LaPtCuSi2", "space_group": "I-4m2", "property": "orbital make-up of the electronic states", "method": {"name": "r²SCAN, with Löwdin's projections of the states", "program": "our DFT code", "known_error": "In our tests on 61 crystals, our DFT code and VASP agreed within 0.05 eV on a centre and 1 point on a share nine times in ten, but another choice of orbitals often changes a share by 10 to 60% of itself, and typically moves a centre by 0.1 eV, or by 0.3 for an early metal's d and 0.7 for a metal's p."}, "notes": ["Our DFT code projects the states on free atoms' orbitals, made orthogonal by Löwdin's method, and our own script averages over energy, so counts and shares are approximate.", "A shell's centre is the mean energy of the middle 80% of its filled states, over all its element's atoms, and its marks are the means around their 10% and 90% points. Its count includes its share of the bonds, so a formally empty shell has one too.", "Energies are from the Fermi level, and states are counted down to −12 eV, or −17 for La 5d and Si 3p. A shell may have gaps between its marks, so its centre is a mean and needn't be a level. Weight in a distant band can pull a mark far out, and the centre too.", "Densities of states are of both spins, and are converged to about 5%, except beside narrow peaks and in dips. Those at the Fermi level are averaged over about 0.1 eV, so beside a steep edge they take in its tail.", "The rest of the states lies in shells that aren't named, such as most elements' outer s, or in no orbital, as between the atoms. Most metals' empty p shells aren't projected on, so their neighbours' counts and shares take in part of that weight.", "The d shell of La is wide enough to take in part of the neighbours' states, so its weight in the filled states and at the Fermi level can be too high.", "The f shell of La is empty in the free atom, so its count is mixed in from other states, and its weight in the filled states and at the Fermi level depends much on the projection.", "These states are calculated without spin–orbit coupling, which would split Pt 5d."], "structure": {"cell": {"a": 4.212, "c": 9.989}, "sites": [["La", "2a", 0, 0, 0], ["Pt", "2c", 0, 0.5, 0.25], ["Cu", "2d", 0, 0.5, 0.75], ["Si", "4e", 0, 0, 0.3769]], "relaxed_in": "r²SCAN", "starting_structure": "a calculated one from the Alexandria database"}, "values": {"filled_shells": {"La 5d": {"electrons_per_atom": 2.3, "centre_eV": -2.79, "lower_mark_eV": -8.2, "upper_mark_eV": -0.4}, "La 4f": {"electrons_per_atom": 0.2, "centre_eV": -2.25, "lower_mark_eV": -5.9, "upper_mark_eV": -0.2}, "Pt 5d": {"electrons_per_atom": 9.0, "centre_eV": -4.0, "lower_mark_eV": -5.8, "upper_mark_eV": -1.6}, "Cu 3d": {"electrons_per_atom": 9.7, "centre_eV": -3.38, "lower_mark_eV": -4.4, "upper_mark_eV": -2.3}, "Si 3p": {"electrons_per_atom": 3.0, "centre_eV": -3.55, "lower_mark_eV": -7.2, "upper_mark_eV": -0.7}}, "states_at_the_fermi_level_per_eV_per_atom": 0.37, "mean_states_per_eV_per_atom_in_ranges_from_the_fermi_level": {"−1.5 to 0 eV": 0.59, "−0.3 to 0 eV": 0.39, "0 to 0.3 eV": 0.37, "0 to 1.5 eV": 0.27}, "shares_at_the_fermi_level_percent": {"Si 3p": 32, "La 5d": 28, "Pt 5d": 15, "Cu 3d": 7, "La 4f": 4, "the rest": 14}, "states_at_the_fermi_level_per_eV_per_atom_of_its_element": {"La 5d": 0.51, "La 4f": 0.08, "Pt 5d": 0.27, "Cu 3d": 0.13, "Si 3p": 0.29}}, "ground_state": {"method": "r²SCAN", "program": "our DFT code", "energy_above_hull_meV_per_atom": 34, "magnetic_order": "none"}, "notes_on_the_results": {"notes": ["Within 1.5 eV of the Fermi level the density of states, per eV and atom and averaged over about 0.1 eV, is highest (0.86) at −0.75 eV. It stays above half of that from −1.98 to −0.28 eV, which reaches beyond those 1.5 eV. Within 1.5 eV of the Fermi level it is lowest (0.17) at +1.00 eV."]}, "run_times": {"this_property": ["Our DFT code, r²SCAN single point with density of states (5 atoms, 9×9×9 k-mesh, 17×17×17 k-mesh for the density of states): 69 s on 4 vCPUs (Intel Xeon)."]}}